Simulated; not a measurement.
{"formula": "CaGeSi", "space_group": "P2/m", "property": "relaxed structure and formation energy", "method": {"name": "r²SCAN", "program": "dft", "known_error": "On alloys and other crystals with few anions or none in our tests, it missed measured formation enthalpies by 0.05 eV per atom and volumes by 1.5% on average. Its competing phases and elements may have used any of our builds. Put on one zero, their energies agreed within 0.13 meV per atom in nine of ten, but about one magnetic run in fifty ended in another state."}, "notes": ["A learned potential took the relaxation's first steps, and DFT finished it. No distortion of lower symmetry was looked for, except any that an order of spins or orbitals brings, so the crystal may be unstable against one.", "The hull is built from a list of measured and predicted phases of these elements, in the same method. Most of those were relaxed by a learned potential and then loosely by DFT, which in a few left the potential's cell as it was.", "The states at the Fermi level are averaged over about 0.1 eV.", "A label such as Ca1 counts that element's sites, in the structure's order.", "The formation energy is relative to fcc Ca, diamond Ge and diamond Si."], "caution": "Some of these results are doubtful; see the notes after them.", "structure": {"cell": {"a": 5.721, "b": 3.903, "c": 6.756, "beta": 113.14}, "sites": [["Ca", "1a", 0, 0, 0], ["Ca", "1f", 0, 0.5, 0.5], ["Ge", "2m", 0.3999, 0, 0.7954], ["Si", "2n", 0.4048, 0.5, 0.306]], "relaxed_in": "r²SCAN", "before_relaxation": {"source": "a calculated one from the Alexandria database", "space_group": "P2/m", "cell": {"a": 5.739, "b": 3.928, "c": 6.784, "beta": 113.19}, "sites": [["Ca", "1a", 0, 0, 0], ["Ca", "1f", 0, 0.5, 0.5], ["Ge", "2m", 0.3991, 0, 0.7941], ["Si", "2n", 0.403, 0.5, 0.3063]]}}, "values": {"formation_energy_eV_per_atom": -0.488, "energy_above_hull_meV_per_atom": 16, "cohesive_energy_eV_per_atom": 4.03, "band_gap_eV": 0.0, "states_at_fermi_level_per_eV_per_atom": 0.17, "unenhanced_sommerfeld_coefficient_mJ_per_K2_per_mol_of_atoms": 0.4, "density_g_per_cm3": 3.37, "volume_Å3_per_atom": 23.12, "magnetic_order": "none", "dimensions_of_bonding": 3, "is_polar": false, "nearest_neighbours_Å": {"Si–Si": 2.41, "Ge–Si": 2.48, "Ca–Ge": 3.07}, "neighbours": {"Ca1": "4 Ge (2 at 3.10 and 2 at 3.16 Å), 4 Si at 3.11 Å and 6 Ca at 3.90 Å", "Ca2": "4 Ge at 3.07 Å, 4 Si (2 at 3.08 and 2 at 3.13 Å) and 6 Ca at 3.90 Å", "Ge": "2 Si at 2.48 Å, 1 Ge at 2.54 Å and 4 Ca (2 at 3.07, 1 at 3.10 and 1 at 3.16 Å)", "Si": "1 Si at 2.41 Å, 2 Ge at 2.48 Å and 4 Ca (1 at 3.08, 2 at 3.11 and 1 at 3.13 Å)"}, "lowest_mixture_of_other_formulas": [{"formula": "CaGe", "space_group": "Cmcm", "share_of_atoms": 0.667, "formation_energy_eV_per_atom": -0.757, "structure_is_from": "the Materials Project"}, {"formula": "Si", "share_of_atoms": 0.333}], "energy_above_that_mixture_meV_per_atom": 16}, "notes_on_the_results": {"notes": ["Another structure of this formula, one from OQMD in space group R-3m, lies 7 meV per atom below the crystal. That structure has a formation energy of −0.495 eV per atom and 22.4 Å³ per atom, and is listed with 6 atoms in its primitive cell. On its own mesh of k-points, that structure's gap is zero in r²SCAN.", "No moments survive from a start with parallel spins.", "It has no gap, as the valence and conduction bands overlap, by at least 0.47 eV."]}, "run_times": {"relaxation_and_ground_state": ["The learned potential PET-MAD, first guess at the structure, which DFT may not use (6 atoms): 16 s on 4 vCPUs (Intel Xeon).", "r²SCAN single point, 4 runs (6 atoms): from 11 s (240 k-points, light settings) to 23 s (630 k-points) on 4 vCPUs (Intel Xeon), summing to 64 s.", "r²SCAN relaxation (6 atoms, 144 k-points, 6 steps): 21 s on 4 vCPUs (Intel Xeon).", "r²SCAN relaxation (6 atoms, 270 k-points, 5 steps): 9 s on 16 vCPUs (Intel Xeon).", "r²SCAN single point with band energies, 2 runs (6 atoms, 336 k-points): 8 s (bands at 456 k-points) and 15 s (bands at 1,509 k-points) on 16 vCPUs (Intel Xeon).", "r²SCAN single point with band energies, 2 runs (6 atoms, 336 k-points): 21 s (bands at 70 k-points) and 21 s (bands at 71 k-points) on 4 vCPUs (Intel Xeon).", "Together these used 18 vCPU-minutes."]}}